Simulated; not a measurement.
{"reaction": "BMe(OH)2 → B(OH)2 + Me", "what": "Loss of Me from dihydroxy(methyl)borane as a radical, in the gas", "ligands": {"Me": "methyl", "OH": "hydroxo"}, "about": "Each species is calculated as one uncharged molecule in vacuum, in its lowest form found, whatever its form in a real solid, liquid or vapour. Molecules are chosen to fill series, and some have never been made.", "series": ["Loss of Me from MMe(OH)2 as a radical, in the gas", "Loss of X from B(OH)2X as a radical, in the gas", "Loss of Me from BMeZ2 as a radical, in the gas", "Loss of Me from BMeₙ(OH)₃₋ₙ as a radical, in the gas"], "method": {"program": "The DFT code, in Gaussian basis sets, with all electrons and scalar relativity (X2C).", "structures": "Shapes, conformers and spins were searched with the learned potential OrbMol-v2. The lowest few of each spin were then relaxed in PBE0-D3(BJ), which also gave the harmonic vibrations. That used x2c-TZVPPall on C and H, and the energies' basis on other atoms.", "energies": "Single points on those structures, each with a search for lower electronic states, in x2c-TZVPPall (quadruple zeta from K on) with added diffuse functions, and with no counterpoise correction. Open shells are unrestricted, and so is a singlet where that lowers it. Each species has the spin that is lowest in ωB97M-V, which is the main method. ωB97M(2) is a double hybrid.", "CCSD(T)": "On restricted Hartree–Fock orbitals, in x2c-TZVPPall, plus MP2's change on going to x2c-QZVPPall with added diffuse functions. Hf to Hg instead have cc-pwCVTZ-PP and cc-pwCVQZ-PP, with core potentials. The valence is correlated, with any shells just under it, and the rest is frozen. It isn't extrapolated to a complete basis.", "thermal_terms": "An ideal gas at 1 bar, of rigid rotors with PBE0-D3(BJ)'s unscaled harmonic vibrations. The entropy of modes under about 100 cm⁻¹ is damped by Grimme's formula. Only one conformer counts, so entropies and free energies of floppy molecules are rough. All the methods share these terms, and the spin–orbit shift.", "charges_and_bond_orders": "Intrinsic charges and spin populations come from the DFT code's own form of intrinsic atomic orbitals, and bond orders are Wiberg–Mayer indices in similar orbitals.", "spin_orbit_coupling": "Only degenerate radicals' first-order lowering is counted, from their PBE0 orbitals, or for a free atom from the DFT code's built-in PBE atom."}, "check_against_measurements": "This reaction counts as unchecked, as the check had too few cases like it. On 36 measured main-group bond enthalpies (nearly all to H, halogens or alkyls, and none of them to Ga or In), ωB97M-V is off by a mean of 10 kJ/mol (3.1%), and passes the marks that were set beforehand.", "check_of_the_search": "Of 139 random reactions that were searched again, with 2.5 times the effort and other random starts, 0 of 263 species and 2 of 32 saddles came out over 4 kJ/mol lower. The largest fall in a barrier was 41 kJ/mol (13%). The reaction enthalpies moved by a mean of 0.1 kJ/mol (0.04%). That leaves out 1 whose repeat hadn't ended.", "products_less_reactants": {"enthalpy_at_298_K_kJ_per_mol": {"ωB97M-V": 447.5, "PBE0-D3(BJ)": 428.9, "r²SCAN-D4": 407.8, "ωB97M(2)": 445.0, "CCSD(T)": 437.2}, "agreement": "The 5 values agree on its sign. They span 40 kJ/mol, or 9% of ωB97M-V's.", "its_parts_kJ_per_mol": {"ωB97M-V electronic energy": 466.2, "spin–orbit shift": 0.0, "PBE0-D3(BJ) zero-point energy": -24.9, "heating to 298 K": 6.2}, "PBE0-D3(BJ)_entropy_at_298_K_J_per_mol_K": 150, "ωB97M-V_Gibbs_energy_at_1_bar_kJ_per_mol": {"298 K": 403, "500 K": 371, "700 K": 339}, "D3(BJ)_dispersion's_part_of_PBE0's_value_kJ_per_mol": 4.4}, "the_broken_bond_in_PBE0-D3(BJ)": {"ligand": "Me", "distances_Å": {"B–C": 1.57}, "bond_order": 0.98, "relaxed_force_constant_N_per_m": 379, "ligand's_intrinsic_charge_e": -0.16, "ligand's_Bader_charge_e": -0.65, "electronic_energy_to_part_the_unrelaxed_fragments_kJ_per_mol": 494, "their_relaxation_afterwards_kJ_per_mol": {"the rest": -9, "the ligand": -38}}, "ceilings_on_the_rate": {"method": "A rough ceiling, as no path was searched: the equilibrium constant, times the rate at which the two products would rejoin if every collision of hard spheres 5 Å across did so, and at most kT/h. A barrier to rejoining, a change of spin or the need to line up makes the real rate lower, perhaps by powers of ten. It's the forward rate alone, in the high-pressure limit, so a small molecule at a reactor's pressure can be far slower, and a surface far faster. The rates aren't checked against measurements, and an error of 10 kJ/mol changes one 8-fold at 300 °C. The methods share their entropies, whose error can be tenfold too, and isn't in the spread.", "200 °C": {"log10_of_the_rate_per_s": {"ωB97M-V": -31.4, "PBE0-D3(BJ)": -29.3, "r²SCAN-D4": -27.0, "ωB97M(2)": -31.1, "CCSD(T)": -30.2}, "spread_across_methods_in_powers_of_ten": 4.4, "in_ωB97M-V": {"set_by": "the products' parting", "ΔH_kJ_per_mol": 449, "log10_of_the_prefactor_of_exp(−ΔH/RT)_per_s": 18.2}}, "300 °C": {"log10_of_the_rate_per_s": {"ωB97M-V": -22.7, "PBE0-D3(BJ)": -21.0, "r²SCAN-D4": -19.1, "ωB97M(2)": -22.5, "CCSD(T)": -21.8}, "spread_across_methods_in_powers_of_ten": 3.6, "in_ωB97M-V": {"set_by": "the products' parting", "ΔH_kJ_per_mol": 449, "log10_of_the_prefactor_of_exp(−ΔH/RT)_per_s": 18.2}}, "400 °C": {"log10_of_the_rate_per_s": {"ωB97M-V": -16.7, "PBE0-D3(BJ)": -15.2, "r²SCAN-D4": -13.6, "ωB97M(2)": -16.5, "CCSD(T)": -15.9}, "spread_across_methods_in_powers_of_ten": 3.1, "in_ωB97M-V": {"set_by": "the products' parting", "ΔH_kJ_per_mol": 448, "log10_of_the_prefactor_of_exp(−ΔH/RT)_per_s": 18.1}}}, "species": [{"species": "BMe(OH)2", "name": "dihydroxy(methyl)borane", "formula": "CH5BO2", "spin": "singlet", "starts_relaxed": {"by the learned potential": 32, "by DFT, until clearly higher": 1}, "in_PBE0-D3(BJ)": {"bonds_to_the_centre": [{"ligand": "Me", "count": 1, "distances_Å": {"B–C": 1.57}, "bond_order": 0.98, "relaxed_force_constant_N_per_m": 379, "ligand's_intrinsic_charge_e": -0.16}, {"ligand": "OH", "count": 1, "distances_Å": {"B–O": 1.373}, "bond_order": 1.12, "relaxed_force_constant_N_per_m": 590, "ligand's_intrinsic_charge_e": -0.23}, {"ligand": "OH", "count": 1, "distances_Å": {"B–O": 1.362}, "bond_order": 1.14, "relaxed_force_constant_N_per_m": 628, "ligand's_intrinsic_charge_e": -0.22}], "angles_degrees": {"C–B–O": [120, 123], "O–B–O": [117]}, "centre's_charge_e": {"intrinsic": 0.61, "Bader": 2.25}, "dipole_moment_D": 1.47, "highest_filled_level_eV": -9.23, "orbital_gap_eV": 8.88, "zero_point_energy_kJ_per_mol": 186.5, "entropy_at_298_K_J_per_mol_K": 298, "strongest_harmonic_infrared_bands_[cm⁻¹,km/mol]": [[522, 151], [1010, 135], [1395, 327], [1415, 226], [1475, 89]], "atoms_Å": "B 0.000 0.000 0.000; C -0.958 -1.234 -0.154; H -1.933 -1.010 0.289; H -1.127 -1.488 -1.200; H -0.577 -2.120 0.359; O 0.584 0.358 1.190; H 0.362 -0.228 1.912; O 0.270 0.785 -1.080; H 0.849 1.517 -0.854"}}, {"species": "B(OH)2", "name": "dihydroxoboron", "formula": "H2BO2", "spin": "doublet", "⟨S²⟩_in_ωB97M-V": 0.752, "starts_relaxed": {"by the learned potential": 32, "by DFT, until clearly higher": 4}, "in_PBE0-D3(BJ)": {"bonds_to_the_centre": [{"ligand": "OH", "count": 2, "distances_Å": {"B–O": 1.348}, "bond_order": 1.23, "relaxed_force_constant_N_per_m": 651, "ligand's_intrinsic_charge_e": -0.19}], "angles_degrees": {"O–B–O": [120]}, "centre's_charge_e": {"intrinsic": 0.38, "Bader": 1.62}, "centre's_intrinsic_spin_population": 0.88, "dipole_moment_D": 1.55, "highest_filled_level_eV": -5.85, "orbital_gap_eV": 4.39, "zero_point_energy_kJ_per_mol": 83.4, "entropy_at_298_K_J_per_mol_K": 253, "strongest_harmonic_infrared_bands_[cm⁻¹,km/mol]": [[542, 148], [945, 284], [1216, 169], [1472, 302], [3939, 286]], "atoms_Å": "B 0.000 0.000 0.000; O 0.240 -0.596 -1.185; H 0.555 0.009 -1.855; O -0.450 -0.720 1.047; H -0.586 -0.196 1.835"}}, {"species": "Me", "name": "methyl radical", "formula": "CH3", "smiles": "[CH3]", "spin": "doublet", "⟨S²⟩_in_ωB97M-V": 0.753}], "run_times": ["search over shapes, conformers and spins, with the learned potential OrbMol-v2, 3 runs (4 to 9 atoms): 14 to 21 s each on 4 vCPUs (AMD EPYC).", "PBE0-D3(BJ) relaxations and vibrations, in the DFT code, 3 runs (4 to 9 atoms): 14 to 61 s each on 4 vCPUs (AMD EPYC, Intel Xeon).", "single points in four functionals, with PBE0's charges and bond orders, in the DFT code, 3 runs (4 to 9 atoms): 15 to 39 s each on 4 vCPUs (AMD EPYC).", "CCSD(T) in a triple-zeta basis, and MP2 in a quadruple-zeta one, in the DFT code (9 atoms): 21 s on 8 vCPUs (AMD EPYC).", "CCSD(T) in a triple-zeta basis, and MP2 in a quadruple-zeta one, in the DFT code, 2 runs (4 to 5 atoms): 4 to 17 s each on 4 vCPUs (AMD EPYC).", "PBE0-D3(BJ) single points of the two unrelaxed fragments, in the DFT code (5 atoms): 6 s on 4 vCPUs (AMD EPYC)."]}